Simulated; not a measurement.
{"formula": "EuGe2O5", "space_group": "C2/c", "property": "electric field gradients and quadrupole couplings", "method": {"name": "r²SCAN", "program": "dft", "known_error": "In our tests on 74 crystals, none a known magnet or with a U, 83 quadrupole couplings lay typically 10% from the measured ones, but small ones can be far off, and in four salts with nearly degenerate d orbitals Fe's Mössbauer splittings were mostly 1.6 to 3 times too large."}, "notes": ["The gradients are for atoms at rest. Vzz is the tensor's principal value of largest size. A coupling is the size of eQVzz/h, for the isotope's tabulated quadrupole moment Q (Stone, IAEA, INDC(NDS)-0833, 2021). A site's number counts its element's sites in the structure's order.", "Spin–orbit coupling is left out, which can move the gradients at and beside Eu. In our tests it moved some heavy elements' by next to nothing, and Bi's in Bi₂Se₃ by over half.", "We haven't compared a gradient at Eu with measurement, so the known error doesn't cover it.", "The gradients are those of the magnetic state, whose order, uneven filling of the orbitals or slight distortion can give a site a gradient or an asymmetry that the structure's symmetry forbids. Where it makes a site's atoms differ, the largest is given. An NQR line leaves out the hyperfine field of that order, which would split it.", "The remaining notes are on the crystal's structure and ground state.", "r²SCAN puts Eu's filled 4f levels too high, which narrows the gap of a compound of divalent Eu or closes it, and its volume can be 5% too small.", "Without a U, r²SCAN can turn an insulating oxide or halide with moments into a metal.", "r²SCAN can choose the wrong magnetic order in a metal."], "caution": "Some of these results are doubtful; see the notes after them.", "structure": {"cell": {"a": 6.699, "b": 9.022, "c": 6.939, "beta": 112.45}, "sites": [["Eu", "4e", 0, 0.3336, 0.25], ["Ge", "4a", 0, 0, 0], ["Ge", "4e", 0, 0.6881, 0.25], ["O", "4e", 0, 0.0646, 0.25], ["O", "8f", 0.1009, 0.1988, 0.6001], ["O", "8f", 0.1946, 0.4317, 0.926]], "relaxed_in": "r²SCAN", "starting_structure": "a guess, made by putting other elements into another crystal's structure, and relaxing or resizing it with learned potentials"}, "values": {"sites": {"Eu": {"Vzz_1e21_V_per_m2": 22.6, "asymmetry": 0.17, "isotope": "151Eu", "quadrupole_coupling_size_MHz": 493, "highest_NQR_line_MHz": 147}, "Ge1": {"Vzz_1e21_V_per_m2": -11.3, "asymmetry": 0.4, "isotope": "73Ge", "quadrupole_coupling_size_MHz": 53.7, "highest_NQR_line_MHz": 8.84}, "Ge2": {"Vzz_1e21_V_per_m2": 2.23, "asymmetry": 0.99, "isotope": "73Ge", "quadrupole_coupling_size_MHz": 10.6, "highest_NQR_line_MHz": 1.61}, "O1": {"Vzz_1e21_V_per_m2": 13.1, "asymmetry": 0.38, "Vzz_axis": "along c", "isotope": "17O", "quadrupole_coupling_size_MHz": 8.14, "highest_NQR_line_MHz": 2.38}, "O2": {"Vzz_1e21_V_per_m2": 10.4, "asymmetry": 0.38, "Vzz_axis": "at 21° to its shortest bond (to Ge)", "isotope": "17O", "quadrupole_coupling_size_MHz": 6.43, "highest_NQR_line_MHz": 1.88}, "O3": {"Vzz_1e21_V_per_m2": 11.4, "asymmetry": 0.3, "Vzz_axis": "at 13° to its shortest bond (to Ge)", "isotope": "17O", "quadrupole_coupling_size_MHz": 7.06, "highest_NQR_line_MHz": 2.08}}}, "ground_state": {"method": "r²SCAN", "program": "dft", "energy_above_hull_meV_per_atom": 20, "magnetic_order": "ferromagnetic", "kind_of_order_is_decided_in_this_method": false}, "notes_on_the_results": {"notes": ["By Löwdin's projections, O1's p orbital along the axis of Vzz holds 1.47 electrons, and the two across it 1.79 each on average; O2's p orbital along the axis of Vzz holds 1.51 electrons, and the two across it 1.75 each on average; O3's p orbital along the axis of Vzz holds 1.49 electrons, and the two across it 1.77 each on average. These counts move charge from anions to cations, so they compare only between sites with like neighbours, and to about 0.03 electron. In our tests such counts followed large changes of a gradient, but not always those of about 10%.", "At Eu, Ge1 and Ge2, a coarser mesh of k-points may change the gradient by up to a quarter, or by 0.04 × 10²¹ V/m² where it is small.", "Where the asymmetry is near 1, Vzz's sign and axis say little.", "The remaining notes are on the crystal's structure and ground state.", "Going by its formulas, the lowest mixture of competing phases holds more trivalent Eu than the crystal does. r²SCAN binds that ion too weakly, and so puts the crystal too low against that mixture.", "The magnetic order is undecided, since the lowest states are too close to rank with confidence."]}, "run_times": {"this_property": ["r²SCAN single point with electric field gradients, 2 runs (16 atoms, spin-polarised): 76 s (504 k-points) and 3.2 min (1,152 k-points) on 16 vCPUs (Intel Xeon).", "r²SCAN single point (16 atoms, 576 k-points, spin-polarised): 49 s on 16 vCPUs (AMD EPYC).", "Together these used 85 vCPU-minutes."]}}